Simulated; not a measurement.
{"formula": "LaFeRhSi2", "space_group": "I-4m2", "property": "relaxed structure and formation energy", "method": {"name": "r²SCAN", "program": "dft", "known_error": "On magnetic metals in our tests, it missed measured formation enthalpies by 0.08 eV per atom and volumes by 2% on average. Its competing phases and elements may have used any of our builds. Put on one zero, their energies agreed within 0.13 meV per atom in nine of ten, but about one magnetic run in fifty ended in another state."}, "notes": ["A learned potential took the relaxation's first steps, and DFT finished it. No distortion of lower symmetry was looked for, except any that an order of spins or orbitals brings, so the crystal may be unstable against one.", "The hull is built from a list of measured and predicted phases of these elements, in the same method. Most of those were relaxed by a learned potential and then loosely by DFT, which in a few left the potential's cell as it was.", "In our tests the cohesive energies of 22 transition metals missed by 0.4 eV per atom on average, and a compound carries its elements' errors in proportion.", "The states at the Fermi level are averaged over about 0.1 eV.", "Our list of phases has no other structure of this formula, so none was compared.", "The relaxed crystal is itself among the listed phases, one from the Materials Project.", "r²SCAN puts the magnetic metals Cr, Fe and Co too low in energy beside many of their compounds, so one that has been made can seem unstable, most of all where that element is among its competing phases. In our tests, the formation energies of CoSb, Co₂P, Zr₂Co, HfCo₂, FeGe, FeSi and Cr₃Si lay about 0.1 to 0.2 eV per atom above measured ones, but those of Pt's alloys with Cr or Fe (CrPt₃, FePt, FePt₃ and Fe₃Pt) lay about as far below.", "r²SCAN can give a metal moments that are too large, or that the real one lacks, and can choose the wrong order."], "structure": {"cell": {"a": 4.121, "c": 10.161}, "sites": [["La", "2a", 0, 0, 0], ["Fe", "2c", 0, 0.5, 0.25], ["Rh", "2d", 0, 0.5, 0.75], ["Si", "4e", 0, 0, 0.3664]], "relaxed_in": "r²SCAN", "before_relaxation": {"source": "a calculated one from the Materials Project", "space_group": "I-4m2", "cell": {"a": 4.115, "c": 10.129}, "sites": [["La", "2a", 0, 0, 0], ["Fe", "2c", 0, 0.5, 0.25], ["Rh", "2d", 0, 0.5, 0.75], ["Si", "4e", 0, 0, 0.3653]]}}, "values": {"formation_energy_eV_per_atom": -0.788, "energy_above_hull_meV_per_atom": 42, "cohesive_energy_eV_per_atom": 5.46, "band_gap_eV": 0.0, "states_at_fermi_level_per_eV_per_atom": 0.58, "unenhanced_sommerfeld_coefficient_mJ_per_K2_per_mol_of_atoms": 1.37, "density_g_per_cm3": 6.81, "volume_Å3_per_atom": 17.25, "magnetic_order": "antiferromagnetic", "kind_of_order_is_decided_in_this_method": true, "net_moment_μB_per_formula_unit": 0.0, "dimensions_of_bonding": 3, "is_polar": false, "nearest_neighbours_Å": {"Fe–Si": 2.38, "Rh–Si": 2.38, "La–Si": 3.21}, "neighbours": {"La": "8 Si at 3.21 Å, 4 Fe at 3.27 Å and 4 Rh at 3.27 Å [2 more Si at 3.72 Å]", "Fe": "4 Si at 2.38 Å, 4 Rh at 2.91 Å and 4 La at 3.27 Å", "Rh": "4 Si at 2.38 Å, 4 Fe at 2.91 Å and 4 La at 3.27 Å", "Si": "2 Fe at 2.38 Å, 2 Rh at 2.38 Å, 1 Si at 2.72 Å and 4 La at 3.21 Å [1 more La at 3.72 Å]"}, "lowest_mixture_of_other_formulas": [{"formula": "La2RhSi3", "space_group": "P6/mmm", "share_of_atoms": 0.4, "formation_energy_eV_per_atom": -0.989, "structure_is_from": "the Materials Project"}, {"formula": "LaRh2Si2", "space_group": "I4/mmm", "share_of_atoms": 0.333, "formation_energy_eV_per_atom": -1.129, "structure_is_from": "the Materials Project"}, {"formula": "Fe3Si", "space_group": "Pm-3n", "share_of_atoms": 0.267, "formation_energy_eV_per_atom": -0.217, "structure_is_from": "our own calculations"}], "energy_above_that_mixture_meV_per_atom": 42}, "notes_on_the_results": {"notes": ["The formation energy is relative to double hcp La, ferromagnetic bcc Fe, fcc Rh and diamond Si.", "The Fe₃Si in the mixture lies 15 meV per atom below a measured form, which is in space group Fm-3m (COD 9015475)."]}, "run_times": {"relaxation_and_ground_state": ["The learned potential PET-OMat, first guess at the structure, which DFT may not use (5 atoms): 9 s on 4 vCPUs (AMD EPYC).", "r²SCAN single point, 12 runs: from 6 s (5 atoms, 512 k-points, light settings) to 43 s (10 atoms, 256 k-points, spin-polarised, light settings) on 4 vCPUs (AMD EPYC), summing to 4.1 min.", "r²SCAN single point, 5 runs (10 atoms): from 13 s (256 k-points, spin-polarised, light settings) to 24 s (480 k-points, spin-polarised) on 16 vCPUs (AMD EPYC), summing to 91 s.", "r²SCAN relaxation, 3 runs (5 atoms, spin-polarised): from 28 s to 38 s (both of those: 512 k-points, 5 steps) on 4 vCPUs (AMD EPYC), summing to 96 s.", "r²SCAN relaxation, 4 runs (spin-polarised): from 17 s (5 atoms, 972 k-points, 4 steps) to 31 s (10 atoms, 560 k-points, 5 steps) on 16 vCPUs (AMD EPYC), summing to 93 s.", "r²SCAN single point with band energies (10 atoms, 480 k-points, bands at 424 k-points, spin-polarised): 72 s on 16 vCPUs (AMD EPYC).", "Together these used 92 vCPU-minutes."]}}